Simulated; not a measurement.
{"formula": "BaRh2In2", "space_group": "I4/mmm", "property": "electric field gradients and quadrupole couplings", "method": {"name": "r²SCAN", "program": "dft", "known_error": "In our tests on 74 crystals, 83 quadrupole couplings of various elements lay typically 10% from the measured ones, and within 25% four times in five, though small ones can be far off."}, "notes": ["The gradients are for atoms at rest. Vzz is the tensor's principal value of largest size. A coupling is the size of eQVzz/h, for the isotope's tabulated quadrupole moment Q (Stone, IAEA, INDC(NDS)-0833, 2021).", "Spin–orbit coupling is left out, which can move the gradients at and beside In. In our tests it moved some heavy elements' by next to nothing, and Bi's in Bi₂Se₃ by over half."], "caution": "Some of these results are doubtful; see the notes after them.", "values": {"sites": {"Ba": {"Vzz_1e21_V_per_m2": -12.1, "asymmetry": 0.0, "isotope": "137Ba", "quadrupole_coupling_size_MHz": 68.8, "highest_NQR_line_MHz": 34.4}, "Rh": {"Vzz_1e21_V_per_m2": 3.24, "asymmetry": 0.0}, "In": {"Vzz_1e21_V_per_m2": 1.93, "asymmetry": 0.0, "Vzz_axis": "along c", "isotope": "115In", "quadrupole_coupling_size_MHz": 36.0, "highest_NQR_line_MHz": 5.99}}}, "structure": {"cell": {"a": 4.717, "c": 10.813}, "sites": [["Ba", "2a", 0, 0, 0], ["Rh", "4d", 0, 0.5, 0.25], ["In", "4e", 0, 0, 0.3591]], "relaxed_in": "r²SCAN", "starting_structure": "a calculated one from the Open Quantum Materials Database"}, "ground_state": {"method": "r²SCAN", "program": "dft", "energy_above_hull_meV_per_atom": 36, "magnetic_order": "none"}, "notes_on_the_results": {"notes": ["By Löwdin's projections, In's p orbital along the axis of Vzz holds 0.74 electrons, and the two across it 0.66 each on average. These counts move charge from anions to cations, so they compare only between sites with like neighbours, and to about 0.03 electron. In our tests an imbalance of under 0.2 electron followed the gradient poorly.", "At Ba and Rh, a coarser mesh of k-points may change the gradient by up to a quarter, or by 0.04 × 10²¹ V/m² where it is small.", "The remaining notes are on the crystal's structure and ground state.", "Another structure of this formula, one from Alexandria in space group Fddd, lies 26 meV per atom below the crystal."]}, "run_times": {"this_property": ["r²SCAN single point with electric field gradients, 2 runs (5 atoms): 20 s (1,600 k-points) and 45 s (3,456 k-points) on 4 vCPUs (Intel Xeon).", "r²SCAN single point (5 atoms, 864 k-points): 23 s on 4 vCPUs (Intel Xeon).", "Together these used 5.9 vCPU-minutes."]}}